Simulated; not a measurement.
{"formula": "V3Rh", "space_group": "Cmcm", "property": "optical response and colour of a metal", "method": {"name": "r²SCAN", "program": "dft", "known_error": "In our tests on 21 metals, its reflectance near 633 nm missed the measured one by 4 percentage points in the median, but by 19 to 28 in copper, TiN and AuAl₂, and in an earlier test by 38 in VN."}, "notes": ["The spectrum is that of independent particles, without local fields or spin–orbit coupling. The free electrons' damping isn't calculated, but taken as 0.1 eV. The transitions between bands are smeared by 0.1 eV, and their lifetimes, which would smooth peaks and dips, are left out.", "A reflectance is a flat surface's at normal incidence, and the colour is that of its mirror reflection in daylight. They and ε are means over polarisations. The film is free-standing and has that mean ε, and the sunlight is AM1.5G. The sphere is far smaller than the wavelength, and a value for a range is a mean over photon energy. The dip is the lowest clear local minimum from 390 to 750 nm, and its place is only rough.", "The lowest plasmon is taken as the first energy at which ε₁ rises through zero with an ε₂ under 2, or under 5 if that zero is sharp. The strongest peak of energy loss can lie far higher. Over 8 eV ε₁ often grazes zero, so the plasmon can be many eV wide, and another zero could have counted. Its energy hasn't been tested against measurement."], "caution": "The crystal's structure or ground state is in some doubt; see the notes after the results.", "structure": {"cell": {"a": 5.988, "b": 8.464, "c": 4.169}, "sites": [["V", "4c", 0, 0.126, 0.25], ["V", "8g", 0.2392, 0.8767, 0.25], ["Rh", "4c", 0, 0.6223, 0.25]], "relaxed_in": "r²SCAN", "starting_structure": "a calculated one from the Open Quantum Materials Database"}, "values": {"unscreened_plasma_energy_of_free_electrons_eV": 3.81, "least_unscreened_plasma_energy_over_polarisations_eV": 3.56, "polarisation_of_plasmon_and_onset": "along a", "lowest_plasmon_eV": 10.34, "interband_onset_eV": null, "reflectance_percent": {"450 nm": 59, "550 nm": 62, "633 nm": 67, "650 nm": 67}, "permittivity_at_633_nm": {"ε1": -9.8, "ε2": 32}, "dip_in_reflectance": {"wavelength_nm": 420, "reflectance_percent": 58}, "interband_ε2": {"0.5 eV": 98, "0.75 eV": 95, "1 eV": 88, "1.25 eV": 64, "1.5 eV": 52, "2 eV": 31, "3 eV": 24, "5 eV": 11}, "plasmonic_quality_−ε1/ε2_at_633_nm": 0.3, "colour_CIELAB": {"L*": 83, "a*": 2, "b*": 4, "C*": 4}, "sunlight_absorbed_by_an_opaque_piece_percent": 32, "daylight_through_a_10_nm_film_percent": 14, "width_of_hyperbolic_range_eV": 0.0, "absorption_of_a_small_sphere_in_water_um2_per_um3": {"400 to 700 nm": 9.9, "700 to 1350 nm": 2.5}, "mean_interband_ε2_from_800_to_2500_nm": 79}, "ground_state": {"method": "r²SCAN", "program": "dft", "energy_above_hull_meV_per_atom": 66, "magnetic_order": "none"}, "notes_on_the_results": {"notes": ["The free electrons' plasma energy is 3.81 eV (4.0 along a, 3.9 along b and 3.6 along c). The plasmon is given for light polarised along a, where the crystal conducts best. That polarisation's ε₁ first rises through zero at 0.44 eV, but with an ε₂ of 105 that is too damped to count as a plasmon. The lowest zero that is sharp, or has little loss, is the plasmon at 10.34 eV.", "For light polarised along a, the ε₂ of the transitions between bands is already over 1 at 0.3 eV, the lowest energy that is looked at, so no onset is given. A clear window, in which it stays under 1 just above the plasmon, is looked for only where the plasmon lies under 5 eV.", "At 633 nm, depending on the polarisation, it reflects 66% along a, 70% along b and 64% along c, a contrast of 6 points.", "The absorption of a small sphere of it in water has no strong, clear peak between 0.5 and 5 eV, but rises to 44 μm² per μm³ by 5 eV. The sphere's plasmon needs ε₁ near −3.5 and a small ε₂.", "From 2.81 eV to 3.24 eV, ε₁ is negative for one polarisation and positive for another, and that is the widest of several such stretches. But to count as hyperbolic it has to be larger in size than ε₂ in both, and no such range is 0.05 eV wide. Within that stretch it comes nearest at 3.12 eV, where ε is 2.3 + 24i along a, −2.6 + 23i along b and −8.5 + 26i along c.", "The remaining notes are on the crystal's structure and ground state.", "The crystal lies 66 meV per atom above another structure of this formula, a measured one (COD 1538188) in space group Pm-3n."]}, "run_times": {"this_property": ["r²SCAN single point with independent-particle optics (8 atoms, 576 k-points, 288-point k-mesh for the optics, 132 bands, k·p interpolation between the k-points): 1.9 min on 4 vCPUs (Intel Xeon)."]}}